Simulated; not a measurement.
{"formula": "CrSb", "space_group": "P6_3/mmc", "property": "magnetic ground state among collinear orders", "method": {"name": "r²SCAN", "program": "dft", "known_error": "On metals of V to Ni other than oxides and halides in our tests, it told rightly whether a magnet has a net moment or is an antiferromagnet in 82 of 96, made strong magnets' net moments 14% too large on average, and gave moments to 13 of 22 that have no magnetic order. Its competing phases and elements may have used one too. Put on one zero, their energies agreed within 0.13 meV per atom in nine of ten, but about one magnetic run in fifty ended in another state."}, "notes": ["The moments are spins alone, and a site's is that within a sphere whose radius is about 0.4 of its atom's shortest bond.", "The values with spin–orbit coupling rest on a further run, with no atom moved and the spins started along c. All the others leave it out.", "r²SCAN can give a metal moments that are too large, or that the real one lacks, and can choose the wrong order.", "r²SCAN's large moments on Cr made several metals' volumes over 5% too large in our tests."], "caution": "Some of these results are doubtful; see the notes after them.", "structure": {"cell": {"a": 4.171, "c": 5.541}, "sites": [["Cr", "2a", 0, 0, 0], ["Sb", "2c", "1/3", "2/3", 0.25]], "relaxed_in": "r²SCAN", "starting_structure": "a measured one from the Crystallography Open Database"}, "values": {"magnetic_order": "antiferromagnetic", "kind_of_order_is_decided_in_this_method": true, "net_moment_μB_per_formula_unit": 0.0, "site_moments_μB": {"Cr": [3.24, -3.24]}, "with_spin_orbit": {"sizes_of_spin_moments_μB": {"Cr": 3.24}}, "without_it_on_the_same_k_points": {"sizes_of_spin_moments_μB": {"Cr": 3.24}}, "list_of_orders": [{"order": "the ground state's order (spins opposed in all of the Cr–Cr pairs at 2.77 Å and none at 4.17 Å)", "energy_meV_per_magnetic_atom": -190}, {"order": "spins opposed in half of the Cr–Cr pairs at 2.77 Å and none at 4.17 Å", "energy_meV_per_magnetic_atom": -100}, {"order": "spins opposed in all of the Cr–Cr pairs at 2.77 Å and 2/3 at 4.17 Å", "energy_meV_per_magnetic_atom": -18.1}, {"order": "parallel spins", "energy_meV_per_magnetic_atom": 0}]}, "measured": ["The measured magnetic order is antiferromagnetic, collinear and fully compensated, at 25 K, by polarised neutron diffraction, on a single crystal (Singh et al., arXiv:2511.16086, 2025).", "The measured ordered moment of its Cr atoms is 3.2 ± 0.4 μB, at 25 K, by polarised neutron diffraction, on a single crystal (Singh et al., arXiv:2511.16086, 2025).", "Another published value of the ordered moment of its Cr atoms is 2.48 ± 0.13 μB, at 1.5 K, by neutron diffraction, on a single crystal (Naduvile Thadathil et al., arXiv:2603.25820, 2026).", "A real order can be non-collinear, or repeat over a longer distance than any of the few arrangements that are calculated.", "An ordered moment that is measured by neutrons includes the orbital part, and in an antiferromagnet is lowered by zero-point fluctuations of the spins, while a calculated one is the spin within a sphere."], "ground_state": {"method": "r²SCAN", "program": "dft", "energy_above_hull_meV_per_atom": 0}, "notes_on_the_results": {"notes": ["By their coarse meshes of k-points, the list's energies can be several meV off.", "Its volume ends 5% larger than in the measured structure from which it began, which is beyond the usual error.", "Spins are opposed in all of the Cr–Cr pairs at 2.77 Å. The spins form alternating (001) layers, 2.8 Å apart.", "This is the lowest state found from 12 collinear starts. The list's distances and energies, per Cr, are from rougher runs with fewer k-points, on one structure close to the final one. With the two compared states relaxed and with the full k-points, this state lies 80 meV per Cr below parallel spins. The list leaves out further states, from +26 up."]}}